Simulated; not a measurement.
{"formula": "CaAg2F8", "space_group": "I422", "property": "electric field gradients and quadrupole couplings", "method": {"name": "r²SCAN", "program": "dft", "known_error": "In our tests on 74 crystals, 83 quadrupole couplings of various elements lay typically 10% from the measured ones, and within 25% four times in five, though small ones can be far off."}, "notes": ["The gradients are for atoms at rest. Vzz is the tensor's principal value of largest size. A coupling is the size of eQVzz/h, for the isotope's tabulated quadrupole moment Q (Stone, IAEA, INDC(NDS)-0833, 2021).", "The remaining notes are on the crystal's structure and ground state.", "In our tests on oxides and fluorides of Cu or Ag that is beyond divalent, the gap in r²SCAN was typically 45 to 65% narrower than HSE06's, which may itself be too wide."], "caution": "The crystal's structure or ground state is in some doubt; see the notes after the results.", "values": {"sites": {"Ag": {"Vzz_1e21_V_per_m2": -22.4, "asymmetry": 0.11}, "Ca": {"Vzz_1e21_V_per_m2": 0.63, "asymmetry": 0.0, "Vzz_axis": "along c", "isotope": "43Ca", "quadrupole_coupling_size_MHz": 0.62, "highest_NQR_line_MHz": 0.133}, "F": {"Vzz_1e21_V_per_m2": 20.8, "asymmetry": 0.07}}}, "structure": {"cell": {"a": 5.5, "c": 10.569}, "sites": [["Ag", "4d", 0, 0.5, 0.25], ["Ca", "2a", 0, 0, 0], ["F", "16k", 0.1873, 0.3293, 0.6243]], "relaxed_in": "r²SCAN", "starting_structure": "a calculated one from the Open Quantum Materials Database"}, "ground_state": {"method": "r²SCAN", "program": "dft", "energy_above_hull_meV_per_atom": 6, "magnetic_order": "none"}, "notes_on_the_results": {"notes": ["The remaining notes are on the crystal's structure and ground state.", "The crystal lies 6 meV per atom above another structure of this formula, one built by analogy with a form of HgAu₂F₈, in space group P4/mcc."]}, "run_times": {"this_property": ["r²SCAN single point with electric field gradients (11 atoms, 245 k-points): 10 s on 4 vCPUs (AMD EPYC)."]}}